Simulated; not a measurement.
{"formula": "SrCoAsO6", "space_group": "P312", "property": "dielectric response", "method": {"name": "r²SCAN+U (U = 2.3 eV on Co) finite displacements for the vibrations and the Born charges, by forces and Berry phases, and HSE06 perturbation theory for the electronic permittivity, at 0 K, in its magnetic order and averaged over that order's domains", "program": "dft", "known_error": "In our tests of this method on magnetic insulators in which HSE06 gave a value, most of them with a U, the electronic permittivity was typically 5% from the measured one (12 crystals, whose mean errors reached 10%), and the static one typically 7% (15, many measured at room temperature, whose mean errors reached 21%)."}, "notes": ["Perturbation theory here doesn't take r²SCAN with spin, so the electronic permittivity is HSE06's, on the same structure.", "The indices and the reflectance, at normal incidence, hold well below the gap and above the vibrations, and the polarisability is by Clausius and Mossotti's relation. A single permittivity is a mean over directions, and the single index and the reflectance follow from the mean electronic permittivity. The principal indices are listed lowest first, and the birefringence is their spread.", "Tensors have x along a and y in the plane of a and b, and a Born tensor is that of the atom at its site's listed position, with a row for each direction of the field.", "The listed frequencies are harmonic, at Γ and transverse, with each degenerate set given once. Stability away from Γ wasn't calculated.", "The static permittivity is for a cell that keeps its shape, so it leaves out any part from a piezoelectric strain.", "The remaining notes are on the crystal's structure and ground state.", "In our tests on oxides, the gap in r²SCAN with a U missed measured ones by 0.5 eV on average, and was about as often too wide as too narrow.", "r²SCAN+U can choose the wrong magnetic order, or give one to a crystal that really has none."], "caution": "Some of these results are doubtful; see the notes after them.", "values": {"static_permittivity": 13.7, "electronic_permittivity": 5.23, "ionic_permittivity": 8.47, "refractive_index": 2.29, "principal_refractive_indices": [1.84, 2.481, 2.481], "birefringence": 0.641, "reflectance_below_the_gap": 0.153, "electronic_polarisability_Å3_per_formula_unit": 15.6, "static_permittivity_tensor": [[16.9, 0, 0], [0, 16.9, 0], [0, 0, 7.38]], "electronic_permittivity_tensor": [[6.15, 0, 0], [0, 6.15, 0], [0, 0, 3.39]], "born_charges_e": [{"site": "Sr", "mean": 2.93, "tensor": [[2.5, 0, 0], [0, 2.5, 0], [0, 0, 3.78]]}, {"site": "Co", "mean": 3.61, "tensor": [[4.52, 0, 0], [0, 4.52, 0], [0, 0, 1.78]]}, {"site": "As", "mean": 4.47, "tensor": [[6.23, 0, 0], [0, 6.23, 0], [0, 0, 0.95]]}, {"site": "O", "mean": -1.84, "tensor": [[-1.38, 0.69, -0.4], [0.34, -3.04, 0.65], [-0.45, 0.23, -1.09]]}], "infrared_active_frequencies_cm-1": [124, 153, 224, 235, 297, 335, 377, 423, 522, 544, 610, 674, 712], "permittivity_that_each_adds": [2.05, 1.01, 0.03, 0.01, 0.11, 0.56, 1.57, 1.78, 0.99, 0.17, 0.02, 0.15, 0.0], "other_optical_frequencies_cm-1": [322, 643, 718], "highest_polar_longitudinal_frequency_cm-1": 723}, "structure": {"cell": {"a": 4.875, "c": 5.413}, "sites": [["Sr", "1a", 0, 0, 0], ["Co", "1d", "1/3", "2/3", 0.5], ["As", "1f", "2/3", "1/3", 0.5], ["O", "6l", 0.3896, 0.0032, 0.3073]], "relaxed_in": "r²SCAN+U (U = 2.3 eV on Co)", "starting_structure": "a calculated one from the Alexandria database"}, "ground_state": {"method": "r²SCAN+U", "program": "dft", "energy_above_hull_meV_per_atom": 136, "magnetic_order": "antiferromagnetic"}, "notes_on_the_results": {"notes": ["Of the 8.47 that the ions add to the mean permittivity, 2.05 comes from the vibration at 124 cm⁻¹ (kinetic energy 72% Sr and 13% O), 1.78 from that at 423 cm⁻¹ (75% O and 21% As) and 1.57 from that at 377 cm⁻¹ (51% O and 47% Co). The polar vibrations' mean frequency, weighted by what each adds and taken over inverse squares, is 201 cm⁻¹.", "The lowest optical vibration's kinetic energy is 72% Sr and 13% O, and the highest one's 100% O.", "Where the gap without exact exchange is narrow or closed, as it is here, HSE06's electronic permittivity can be far off.", "For comparison, the crystal was relaxed again and calculated wholly in PBEsol, with a U of 3.32 eV on Co. Its volume there is 0.7% smaller. Its gap on the k-mesh is then 0.64 eV. That gives a mean electronic permittivity of 8.12 and a static one of 17.6, with the lowest vibration at 121 cm⁻¹. That relaxation, and any run in PBEsol with phonons or Berry phases, count in this record's times, but not in its values."]}, "run_times": {"this_property": ["r²SCAN+U finite-difference Γ-point phonons with their ground state (18 atoms, 108 k-points, spin-polarised): 12 min on 16 vCPUs (Intel Xeon).", "r²SCAN+U single point with Berry-phase polarisation, 28 runs (18 atoms, 280 k-points, spin-polarised): 28 s to 2.5 min each on 16 vCPUs (Intel Xeon), summing to 45 min.", "HSE06 single point (18 atoms, 36 k-points, spin-polarised): 13 min on 16 vCPUs (Intel Xeon).", "HSE06 DFPT permittivity and Born charges with their ground state (18 atoms, 36 k-points, further k-points of its own for the field's response, spin-polarised): 7.9 min on 32 vCPUs (Intel Xeon).", "PBEsol+U single point, 4 runs (18 atoms, spin-polarised): from 11 s (24 k-points, light settings) to 26 s (40 k-points) on 4 vCPUs (Intel Xeon), summing to 71 s.", "PBEsol+U single point, 2 runs (18 atoms, spin-polarised): 25 s (192 k-points) and 27 s (180 k-points) on 16 vCPUs.", "PBEsol+U search for the lowest filling of the orbitals, 2 runs (18 atoms, 12 k-points, spin-polarised, light settings): 22 to 63 s each on 4 vCPUs (Intel Xeon).", "PBEsol+U relaxation (18 atoms, 90 k-points, spin-polarised, 5 steps): 23 s on 16 vCPUs (Intel Xeon).", "PBEsol+U single point with band energies, 3 runs (18 atoms, 180 k-points, spin-polarised): from 30 s (bands at 35 k-points) to 80 s (bands at 179 k-points) on 16 vCPUs (Intel Xeon), summing to 2.5 min.", "PBEsol+U DFPT Γ-point phonons, permittivity and Born charges with their ground state (18 atoms, 180 k-points, further k-points of its own for the field's response, spin-polarised): 13 min on 16 vCPUs (Intel Xeon).", "Together these used 27 vCPU-hours."]}}